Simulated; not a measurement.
{"formula": "SrCa2As2", "space_group": "P-3m1", "property": "Seebeck coefficient against doping and temperature", "of": {"carriers": "holes"}, "method": {"name": "Boltzmann equation at a constant relaxation time, on HSE06's bands with spin–orbit coupling, as our own script fitted them to its levels and r²SCAN's", "program": "The DFT code and BoltzTraP2 26.3.1", "known_error": "In our only tests with gaps over 1 eV in r²SCAN, on three oxides and TiCoSb, whose gaps reach 2.2 eV, it fell short of all 14 measured coefficients, typically by a third."}, "notes": ["BoltzTraP2 interpolated the bands from 166 k-points that symmetry leaves distinct, and misses further points near the edges by about 4 meV.", "Each mass is that of one parabolic band with as many holes and the same conductivity or Seebeck coefficient.", "The values without an axis are for grains of all orientations side by side.", "While one sign of carrier conducts, the coefficient depends on how the relaxation time changes with energy, and not on its length. The second set of values has scattering in proportion to the density of states, which in doped crystals missed measurements by more, nearly always falling short, and sometimes had the wrong sign.", "Doping only moves the Fermi level in the static crystal's bands, which is crude at 10²¹ per cm³. Phonon drag and polarons are left out, and whether the crystal can be so doped or so heated isn't calculated.", "The remaining notes are on the crystal's structure and ground state.", "The gap in r²SCAN+rVV10 is typically 20 to 30% too narrow, by our tests."], "caution": "Some of these results are doubtful; see the notes after them.", "values": {"net_doping_per_cm3": [1e+18, 1e+19, 1e+20, 1e+21], "seebeck_coefficient_microvolt_per_K": {"300 K": [497, 302, 128, 42], "600 K": [604, 407, 220, 93], "900 K": [687, 490, 298, 145]}, "seebeck_coefficient_with_scattering_by_density_of_states_microvolt_per_K": {"300 K": [434, 240, 73, -21], "600 K": [530, 333, 144, -3], "900 K": [599, 401, 206, 37]}, "seebeck_coefficient_by_axis_microvolt_per_K": {"a": {"300 K": [527, 332, 160, 72], "600 K": [657, 460, 272, 136], "900 K": [744, 546, 353, 187]}, "c": {"300 K": [489, 293, 118, 14], "600 K": [582, 384, 194, 50], "900 K": [652, 454, 260, 99]}}, "conductivity_over_relaxation_time_1e18_per_ohm_m_s": {"300 K": [0.037, 0.36, 3.1, 15], "600 K": [0.025, 0.25, 2.3, 13], "900 K": [0.016, 0.16, 1.5, 11]}, "conductivity_over_relaxation_time_by_axis_1e18_per_ohm_m_s": {"a": {"300 K": [0.012, 0.12, 1.2, 11], "600 K": [0.011, 0.11, 1.1, 9.7], "900 K": [0.0096, 0.096, 0.94, 8.3]}, "c": {"300 K": [0.088, 0.85, 7.0, 24], "600 K": [0.053, 0.52, 4.6, 20], "900 K": [0.03, 0.3, 2.7, 15]}}, "fermi_level_below_the_valence_band_top_eV": {"300 K": [-0.09, -0.03, 0.05, 0.22], "600 K": [-0.24, -0.12, 0.01, 0.18], "900 K": [-0.44, -0.26, -0.08, 0.13]}, "conductivity_mass_in_electron_masses": {"300 K": [0.76, 0.77, 0.9, 1.8], "600 K": [1.1, 1.1, 1.2, 2.2], "900 K": [1.7, 1.7, 1.8, 2.7]}, "seebeck_mass_in_electron_masses": {"300 K": [1.0, 1.0, 1.1, 1.4], "600 K": [1.2, 1.2, 1.2, 1.6], "900 K": [1.5, 1.5, 1.5, 1.9]}, "highest_power_factor_over_relaxation_time_1e10_W_per_m_K2_s": {"300 K": 5.3, "600 K": 12, "900 K": 22}, "doping_at_that_power_factor_per_cm3": {"300 K": 7e+19, "600 K": 3e+20, "900 K": 1e+21}, "seebeck_coefficient_at_that_power_factor_microvolt_per_K": {"300 K": 153, "600 K": 150, "900 K": 145}, "gap_of_these_bands_eV": 2.14}, "structure": {"cell": {"a": 4.798, "c": 7.574}, "sites": [["Sr", "1a", 0, 0, 0], ["Ca", "2d", "1/3", "2/3", 0.3532], ["As", "2d", "1/3", "2/3", 0.7575]], "relaxed_in": "r²SCAN+rVV10", "starting_structure": "a calculated one from the Alexandria database"}, "ground_state": {"method": "r²SCAN+rVV10", "program": "dft", "energy_above_hull_meV_per_atom": 0, "magnetic_order": "none"}, "notes_on_the_results": {"notes": ["The bands are r²SCAN's, corrected by a fit to HSE06's own levels at 55 k-points. Near the edges the fit misses a point that is left out of it by about 4 meV, on average.", "The bands have a gap of 2.14 eV, against a gap of 1.87 eV in r²SCAN with spin–orbit coupling.", "Within 0.3 eV of their top, the valence bands have maxima at Γ (one valley) and at A (one valley, 0.26 eV lower). Valleys with a barrier of under 15 meV between them count as one.", "The highest power factor is sought among the dopings of 10¹⁷ to 10²¹ per cm³ that give the coefficient the carriers' own sign, and leave the Fermi level within 0.5 eV of the gap. At 900 K it is still rising at one of those limits."]}, "run_times": {"this_property": ["r²SCAN single point, 2 runs (5 atoms): 5 s (75 k-points) and 8 s (288 k-points) on 4 vCPUs (AMD EPYC).", "r²SCAN single point with band energies, 2 runs (5 atoms, 75 k-points): 7 s (bands at 21 k-points) and 10 s (bands at 68 k-points) on 4 vCPUs (AMD EPYC).", "r²SCAN+SOC single point with band energies, 5 runs (5 atoms, 75 k-points): from 7 s (bands at 7 k-points) to 17 s (bands at 38 k-points) on 4 vCPUs (AMD EPYC), summing to 62 s.", "r²SCAN+SOC single point with band energies (5 atoms, 75 k-points, bands at 106 k-points): 15 s on 16 vCPUs (AMD EPYC).", "Gaussian-process model of a hybrid's correction to the bands, 3 runs: 1 s each on 4 vCPUs (AMD EPYC), summing to 3 s.", "HSE06+SOC single point with band energies, 2 runs (5 atoms, 36 k-points, light settings): 53 s (bands at 20 k-points) and 57 s (bands at 28 k-points) on 16 vCPUs (AMD EPYC).", "BoltzTraP2, band interpolation and Boltzmann transport (5 atoms, 8 bands, 166 irreducible k-points): 5 s on 4 vCPUs (AMD EPYC).", "BoltzTraP2, band interpolation and search for valleys (5 atoms, 8 bands, 166 irreducible k-points): 3 s on 4 vCPUs (AMD EPYC).", "Together these used 40 vCPU-minutes."]}}